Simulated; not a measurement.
{"formula": "ZnGa8Al6", "space_group": "P-3", "property": "electric field gradients and quadrupole couplings", "method": {"name": "r²SCAN", "program": "dft", "known_error": "In our tests on 74 crystals, 83 quadrupole couplings of various elements lay typically 10% from the measured ones, and within 25% four times in five, though small ones can be far off."}, "notes": ["The gradients are for atoms at rest. Vzz is the tensor's principal value of largest size. A coupling is the size of eQVzz/h, for the isotope's tabulated quadrupole moment Q (Stone, IAEA, INDC(NDS)-0833, 2021). A site's number counts its element's sites in the structure's order."], "caution": "Some of these results are doubtful; see the notes after them.", "values": {"sites": {"Zn": {"Vzz_1e21_V_per_m2": 4.78, "asymmetry": 0.0, "isotope": "67Zn", "quadrupole_coupling_size_MHz": 14.1, "highest_NQR_line_MHz": 4.23}, "Ga1": {"Vzz_1e21_V_per_m2": 3.95, "asymmetry": 0.0, "isotope": "69Ga", "quadrupole_coupling_size_MHz": 16.4, "highest_NQR_line_MHz": 8.18}, "Ga2": {"Vzz_1e21_V_per_m2": -2.61, "asymmetry": 0.34, "isotope": "69Ga", "quadrupole_coupling_size_MHz": 10.8, "highest_NQR_line_MHz": 5.5}, "Al": {"Vzz_1e21_V_per_m2": -1.0, "asymmetry": 0.14, "Vzz_axis": "at right angles to c", "isotope": "27Al", "quadrupole_coupling_size_MHz": 3.54, "highest_NQR_line_MHz": 1.06}}}, "structure": {"cell": {"a": 7.002, "c": 6.37}, "sites": [["Zn", "1a", 0, 0, 0], ["Ga", "2d", "1/3", "2/3", 0.0946], ["Ga", "6g", 0.0253, 0.3454, 0.3965], ["Al", "6g", 0.047, 0.3611, 0.8261]], "relaxed_in": "r²SCAN", "starting_structure": "a calculated one from the Alexandria database"}, "ground_state": {"method": "r²SCAN", "program": "dft", "energy_above_hull_meV_per_atom": 126, "magnetic_order": "none"}, "notes_on_the_results": {"notes": ["Among the atoms of Al, Vzz lies along 3 different directions.", "By Löwdin's projections, Al's p orbital along the axis of Vzz holds 0.71 electrons, and the two across it 0.64 each on average. These counts move charge from anions to cations, so they compare only between sites with like neighbours, and to about 0.03 electron. In our tests an imbalance of under 0.2 electron followed the gradient poorly.", "At Zn, Ga1 and Ga2, a coarser mesh of k-points may change the gradient by up to a quarter, or by 0.04 × 10²¹ V/m² where it is small."]}, "run_times": {"this_property": ["r²SCAN single point with electric field gradients, 2 runs (15 atoms): 11 s (392 k-points) and 21 s (810 k-points) on 16 vCPUs (AMD EPYC).", "r²SCAN single point (15 atoms, 392 k-points): 22 s on 16 vCPUs (AMD EPYC).", "Together these used 14 vCPU-minutes."]}}